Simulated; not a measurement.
{"formula": "Hf", "space_group": "P6_3/mmc", "property": "barrier to an atom's migration", "of": {"atom": "Hf", "mechanism": "vacancy", "path": "the easiest that leads in all three directions"}, "method": {"name": "r²SCAN in a supercell, on paths from nudged elastic bands in the learned potential PET-MAD", "program": "The DFT code, with UPET 0.3.1 and ASE 3.30 for the paths", "known_error": "For vacancies in eight pure metals in our tests, plain r²SCAN missed measured barriers by 0.12 eV on average."}, "notes": ["The barrier is the least energy, above the lowest form of one isolated vacancy, at which the hops that were found join into one network in three directions. The energy to make the vacancy, its binding to other defects, and zero-point motion are left out.", "The supercell has 48 atoms and repeats every 10.1 Å, with the crystal's lattice held. The vacancy is neutral, since the crystal is a metal.", "The potential's own values and the size corrections come from structures that the learned potential PET-MAD relaxed and DFT didn't. The potential was trained on r²SCAN.", "Each energy has its own size correction, for the strain between the defect and its periodic copies, which the potential finds in a cell of 288 atoms.", "Fixed settings of the search for hops, unless a run says otherwise: BFGS relaxes the defect's forms to 0.015 eV/Å or for 150 steps, whichever comes first. A band starts with 5 to 9 images between its ends, and has springs of 1 eV/Å² and the improved tangent. FIRE moves it to 0.3 eV/Å or for 25 steps, and then, with its top image climbing and looser limits for the others, to 0.04 eV/Å or for 80 steps. A band that passes a resting place is split there. A top image that hasn't settled is then moved on its own, by BFGS. A hop is given up if its ends relax to other places, if over 0.12 eV/Å is left on its top image, or if an atom jumps over 2.2 Å between images. In a larger cell BFGS relaxes each form and saddle to 0.01 eV/Å or for 110 steps, with a saddle kept from moving along its band. Any band still running 120 minutes into the search is stopped, and so is any relaxation at 180 minutes.", "Fixed settings of DFT's correction of a hop: it takes up to 10 quasi-Newton steps, which start from the potential's force constants and move no atom over 0.2 Å. They end once the next is predicted to change the energy by under 0.02 eV, or 0.06 after the last that is allowed, and that change is added. A saddle whose first forces reach 0.15 eV/Å (rms) is also tested by a step off it, if any step is left.", "The values leave out spin–orbit coupling."], "caution": "Some of these results are doubtful; see the notes after them.", "structure": {"cell": {"a": 3.198, "c": 5.047}, "sites": [["Hf", "2c", "1/3", "2/3", 0.25]], "relaxed_in": "r²SCAN", "starting_structure": "a measured one from the Crystallography Open Database"}, "values": {"barrier_in_all_three_directions_eV": 1.13, "hops_calculated_in_DFT": [{"between": "two Hf sites", "length_Å": 3.13, "saddle_above_the_lowest_form_eV": 1.13}], "neighbours_of_the_moving_atom": {"at_the_limiting_saddle": "4 Hf at 2.91 Å", "nearest_other_atom_there": "Hf at 3.49 Å", "nearest_Hf_there_had_they_not_moved": "2.75 Å", "nearest_Hf_when_it_is_on_its_lattice_site": "12 at 3.13 to 3.20 Å"}, "size_correction_in_the_barrier_eV": -0.05, "by_the_learned_potential_alone": {"barrier_in_all_three_directions_eV": 1.26, "energies_along_the_limiting_hop_without_size_correction_eV": [0.0, 0.36, 0.97, 1.3, 0.97, 0.36, 0.0], "limiting_hop_bows_by_Å": 0.0}}, "ground_state": {"method": "r²SCAN", "program": "dft", "energy_above_hull_meV_per_atom": 0, "magnetic_order": "none"}, "notes_on_the_results": {"notes": ["For the vacancy, DFT's energy is that of a structure which the potential relaxed and DFT didn't, since DFT's forces on it were already small.", "On the potential's vacancy and saddle, r²SCAN found forces of 0.10 eV/Å (rms). Relaxing the saddle in r²SCAN moved atoms by up to 0.05 Å. That took 1 step for the saddle.", "The easiest path, which crosses the crystal in the ab plane, takes 1.08 eV, by a calculation that rests partly on structures which only the potential relaxed.", "In the supercell the potential has 1.03 eV for the saddle that limits its own easiest path, and on the same structures, with no atom moved, a second potential, PET-OMat, has 0.86 eV.", "The search follows a limited number of forms and hops, and can miss a lower path. Of 3 candidate hops, 2 were followed to a saddle.", "The remaining notes are on the crystal's structure and ground state.", "Learned potentials relaxed some other structures of this formula and put them higher, and DFT didn't calculate them, so one may still be lower."]}, "run_times": {"this_property": ["The learned potential PET-MAD, relaxations and nudged elastic bands for a vacancy's hops (47 atoms, at least 2 paths, minima and saddles relaxed again with 287 atoms): 33 s on 16 vCPUs (Intel Xeon).", "The learned potential PET-MAD, finite-difference Hessian to precondition DFT's steps, 2 runs (47 atoms): 24 s each on 4 vCPUs (AMD EPYC).", "r²SCAN single point, 3 runs (47 atoms, 4×4×4 k-mesh): 65 s to 2.3 min each on 16 vCPUs, summing to 4.9 min.", "Together these used 90 vCPU-minutes."]}}